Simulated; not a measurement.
{"material": "ZrO2 with Al on 3.12% of the cation sites and F on 1.56% of the anion sites, stress-free", "series": ["Fluorite oxides with 1 Al on cation sites and 1 F on anion sites, in a cell of 32 formula units, stress-free: the host changes", "ZrO2 with 1 X on cation sites and 1 F on anion sites, in a cell of 32 formula units, stress-free: the element X changes", "ZrO2 with 1 Al on cation sites and 1 X on anion sites, in a cell of 32 formula units, stress-free: the element X changes", "ZrO2 with n Al on cation sites and n F on anion sites, in a cell of 32 formula units, stress-free: the number n changes"], "method": "Plane-wave PAW DFT in our DFT code, with static nuclei, in a neutral periodic cell of 32 formula units, Zr31AlO63F. Structures were searched with the learned potential PET-MAD, which also proposed the steps, and relaxed on r²SCAN+rVV10's forces at the k-point (¼, ¼, ¼). Values in r²SCAN, PBEsol and LDA are each relaxed again in that functional, on its own lattice, and HSE06's are single points on the r²SCAN+rVV10 structures. Energies, gaps and charges are taken on four k-points that include Γ, after a search for lower electronic states, which also tries spin in the main method, and in the others if the gap is narrow. A gap is between the last filled and the first empty level there, a defect's included. The smooth cutoff is centred at 570 eV, or 510 eV in HSE06. The cell's edges are free and its angles held. The polar phase's long axis is a, its polar and spacer layers alternate along b, and its polar axis is c. Space groups are those of the pure oxides. The starting state was tested for a plateau by relaxing its atoms further, towards 0.001 eV/Å, and then its cell if they moved, and any fall of over 0.5 meV per formula unit was kept. The reversed states and any minimum on a route weren't tested so. The cations are in one fixed quasi-random arrangement. Coordinations are Hoppe's effective ones, with their weighted bond lengths. The dopants' and vacancies' sites aren't searched again in the reversed state, so it can differ in energy. Uniform reversal is a climbing elastic band on which the rows of anions along c are held in step, as is the ions' net shift along a and b. The atoms are otherwise free. A barrier is its top over the starting state. That top wasn't tested for a second unstable direction, so a lower way may lie beside it. The polarisation is half the charge that a reversal moves along c, by Berry phases. Those phases, and the images' and the reversed state's energies, are at (¼, ¼, ¼). The steepest slope is the field along c at which the band's own path would run downhill throughout. Nothing is relaxed in a field, so it only estimates the intrinsic coercive field. Real films switch by nuclei and moving walls, at lower fields. The free path holds no atoms, and its barrier depends on the cell's size. It was searched with PET-MAD, on which its way between the saddles rests. The other methods have only the saddle that is highest in the main one.", "known_errors": ["The checks against measurements give mean differences, for r²SCAN+rVV10 unless another method is named. Our marks were set beforehand. A value's is in brackets, and changes between compositions or stresses have to be within 50% of their size, with 80% going the right way.", "The polarisation by the tetragonal route, against spontaneous ones inferred from Y-doped HfO2 films: 12% off on 3 values (mark 20%). This met our marks.", "That polarisation, against √3 times the remanent one of (111) HfO2 films with Ce, Y or Zr: 2.1 times as large on 5 values (mark 20%); the changes are 46% off; 2 of 2 go the right way. This missed our marks. A remanent value counts only the part of a film that is polar and switches.", "The steepest slope of a uniform reversal's energy against its polarisation, on the route where it's least, against the coercive fields along c of (111) HfO2 films with Ce, Y or Zr: 7.7 times as large on 5 values (mark 50%). This missed our marks. Films switch by nuclei and moving walls.", "Barriers have no measured values. Other dopants weren't checked, nor the effects of vacancies or strain.", "VASP's r²SCAN+rVV10 differs by 4% on 22 barriers (of 74 meV per formula unit on average).", "In undoped crystals, on 24 barriers (of 106 meV per formula unit on average), the differences from the RPA are 5% for r²SCAN+rVV10, 7% for r²SCAN, 5% for PBEsol, 9% for LDA and 12% for HSE06.", "The free path is searched twice, the second time harder, and the lower sound one is kept. ", "Our DFT code warns that the Berry phases' mesh is coarse, but 2×2×4 k-points changed 15 polarisations by 0.3% at most.", "Another quasi-random arrangement of the dopants changed 48 uniform barriers by 11% on average, and 37 meV per formula unit at most."], "doubts": ["Some of these results are doubtful; see the notes after them."], "starting_state": {"r²SCAN+rVV10": {"a_b_c_A": [5.275, 5.049, 5.08], "volume_per_cation_site_A3": 33.83, "by_element": {"Al": {"coordination": 6.0, "bond_A": 1.946, "bader_charge_e": 2.6}, "Zr": {"coordination": 6.7, "bond_A": 2.142, "bader_charge_e": 2.69}, "O": {"coordination": 3.4, "bond_A": 2.134, "bader_charge_e": -1.35}, "F": {"coordination": 1.6, "bond_A": 2.052, "bader_charge_e": -0.88}}, "mean_anion_shifts_from_fluorite_A": {"tetragonal_along_a": 0.368, "polar_along_c": 0.269, "antipolar_along_c": 0.277}}, "gap_eV": {"r²SCAN+rVV10": 4.44, "HSE06": 5.56}}, "uniform_reversal": {"by the tetragonal structure": {"motion": "The threefold oxygens go back through their fluorite sites, and the same layers end polar.", "barrier_meV_per_formula_unit": {"r²SCAN+rVV10": 37.8, "r²SCAN": 36.4, "PBEsol": 37.5, "LDA": 35.9, "HSE06": 36.1}, "polarisation_uC_per_cm2": {"r²SCAN+rVV10": 49.2, "r²SCAN": 46.9, "PBEsol": 50.3, "LDA": 52.7}, "steepest_slope_as_a_field_there_and_back_MV_per_cm": {"r²SCAN+rVV10": [9.9, 10.7], "r²SCAN": [9.3, 10.0], "PBEsol": [9.9, 10.6], "LDA": [10.1, 10.9]}, "reversed_state's_energy_meV_per_formula_unit": {"r²SCAN+rVV10": 10.2, "r²SCAN": 10.7, "PBEsol": 9.1, "LDA": 8.3}, "r²SCAN+rVV10": {"tetragonal_minimum": "yes", "anions'_mean_travel_against_the_cations_A": 0.538, "effective_charge_of_an_anion_over_that_travel_e": -1.93, "images": {"charge_switched_uC_per_cm2": [0.0, 6.7, 12.9, 19.0, 24.7, 36.8, 49.5, 61.2, 69.8, 77.1, 84.3, 91.3, 98.5], "energy_meV_per_formula_unit": [0.0, 6.1, 18.5, 28.6, 31.9, 24.0, 16.1, 23.6, 34.0, 37.9, 32.0, 16.7, 10.2], "largest_force_left_eV_per_A": 0.03}}, "top": {"r²SCAN+rVV10": {"a_b_c_A": [5.252, 5.081, 5.089], "volume_per_cation_site_A3": 33.95, "by_element": {"Al": {"coordination": 4.2, "bond_A": 1.856, "bader_charge_e": 2.59}, "Zr": {"coordination": 6.3, "bond_A": 2.134, "bader_charge_e": 2.69}, "O": {"coordination": 3.1, "bond_A": 2.121, "bader_charge_e": -1.35}, "F": {"coordination": 2.7, "bond_A": 2.221, "bader_charge_e": -0.86}}, "mean_anion_shifts_from_fluorite_A": {"tetragonal_along_a": 0.327, "polar_along_c": -0.147, "antipolar_along_c": -0.112}}, "gap_eV": {"r²SCAN+rVV10": 4.57, "HSE06": 5.71}}}, "with the layers changing roles": {"motion": "The spacer layers turn polar as the polar ones turn into spacers. Halfway is the Pbcn structure, or the tetragonal one where the antipolar shift vanishes.", "barrier_meV_per_formula_unit": {"r²SCAN+rVV10": 95.4, "r²SCAN": 67.2, "PBEsol": 93.8, "HSE06": 50.7}, "HSE06_along_the_band": {"about": "The r²SCAN+rVV10 top is image 7, where the start is 0. HSE06 was run on each inner image whose r²SCAN+rVV10 energy over the start is positive and exceeds 80% of HSE06's at that top, and its highest counts as its top. Its own path wasn't relaxed.", "energy_by_image_meV_per_formula_unit": {"2": 27.6, "3": 45.2, "4": 48.8, "5": 46.0, "6": 36.8, "7": 33.0, "8": 48.2, "9": 50.7, "10": 36.9}}, "another_way": "In r²SCAN+rVV10 this band keeps an antipolar shift halfway, as the Pbcn structure does. A second band to the same state, begun by the tetragonal structure, has a barrier of 41.3 meV per formula unit. So this route's other values aren't for the lowest way to that state.", "polarisation_uC_per_cm2": {"r²SCAN+rVV10": 49.1, "r²SCAN": 46.8, "PBEsol": 50.0, "LDA": 52.6}, "steepest_slope_as_a_field_there_and_back_MV_per_cm": {"r²SCAN+rVV10": [15.2, 12.8], "r²SCAN": [12.3, 10.0], "PBEsol": [15.3, 12.8]}, "reversed_state's_energy_meV_per_formula_unit": {"r²SCAN+rVV10": 15.0, "r²SCAN": 14.4, "PBEsol": 15.2, "LDA": 15.9}, "no_field": "In LDA the band takes another way, or is too irregular for one.", "antipolar_shift_near_halfway_A": {"r²SCAN+rVV10": 0.34, "r²SCAN": 0.33, "PBEsol": 0.33, "LDA": 0.01}, "r²SCAN+rVV10": {"anions'_mean_travel_against_the_cations_A": 0.532, "effective_charge_of_an_anion_over_that_travel_e": -1.95, "images": {"charge_switched_uC_per_cm2": [0.0, 10.6, 22.3, 32.3, 37.4, 43.3, 48.3, 47.5, 54.0, 64.7, 75.5, 87.6, 98.2], "energy_meV_per_formula_unit": [0.0, 11.6, 43.6, 73.7, 84.5, 91.9, 94.1, 95.5, 92.8, 80.1, 53.4, 25.4, 15.0], "largest_force_left_eV_per_A": 0.06}}, "top": {"r²SCAN+rVV10": {"a_b_c_A": [5.671, 4.97, 5.198], "volume_per_cation_site_A3": 36.62, "by_element": {"Al": {"coordination": 5.8, "bond_A": 1.932, "bader_charge_e": 2.61}, "Zr": {"coordination": 5.7, "bond_A": 2.093, "bader_charge_e": 2.7}, "O": {"coordination": 2.9, "bond_A": 2.086, "bader_charge_e": -1.36}, "F": {"coordination": 2.5, "bond_A": 2.172, "bader_charge_e": -0.86}}, "mean_anion_shifts_from_fluorite_A": {"tetragonal_along_a": 0.56, "polar_along_c": 0.013, "antipolar_along_c": 0.363}}, "gap_eV": {"r²SCAN+rVV10": 4.93, "HSE06": 6.05}}}, "across the cation planes": {"motion": "The threefold oxygens go on through a plane of cations, by the Pbcm structure. That moves charge the opposite way to the other two routes.", "barrier_meV_per_formula_unit": {"r²SCAN+rVV10": 124.8, "r²SCAN": 138.8, "PBEsol": 128.9, "LDA": 123.7, "HSE06": 159.1}, "polarisation_uC_per_cm2": {"r²SCAN+rVV10": 68.9, "r²SCAN": 70.4, "PBEsol": 68.5, "LDA": 68.1}, "steepest_slope_as_a_field_there_and_back_MV_per_cm": {"r²SCAN+rVV10": [12.4, 12.4], "r²SCAN": [13.2, 13.2], "PBEsol": [12.5, 12.5], "LDA": [12.5, 12.5]}, "reversed_state's_energy_meV_per_formula_unit": {"r²SCAN+rVV10": 0.1, "r²SCAN": 0.1, "PBEsol": 0.1, "LDA": 0.1}, "r²SCAN+rVV10": {"anions'_mean_travel_against_the_cations_A": 0.731, "effective_charge_of_an_anion_over_that_travel_e": -1.99, "images": {"charge_switched_uC_per_cm2": [0.0, 8.6, 19.1, 32.3, 49.3, 68.9, 88.5, 105.3, 118.6, 129.1, 137.8], "energy_meV_per_formula_unit": [0.0, 8.3, 34.7, 65.8, 104.5, 124.8, 104.7, 66.2, 35.0, 8.5, 0.1], "largest_force_left_eV_per_A": 0.04}}, "top": {"r²SCAN+rVV10": {"a_b_c_A": [5.281, 4.994, 4.99], "volume_per_cation_site_A3": 32.91, "by_element": {"Al": {"coordination": 6.0, "bond_A": 1.953, "bader_charge_e": 2.61}, "Zr": {"coordination": 6.1, "bond_A": 2.126, "bader_charge_e": 2.68}, "O": {"coordination": 3.1, "bond_A": 2.106, "bader_charge_e": -1.34}, "F": {"coordination": 1.7, "bond_A": 2.016, "bader_charge_e": -0.87}}, "mean_anion_shifts_from_fluorite_A": {"tetragonal_along_a": 0.366, "polar_along_c": 0.624, "antipolar_along_c": 0.624}}, "gap_eV": {"r²SCAN+rVV10": 4.49, "HSE06": 5.52}}}}, "easiest_uniform_route": {"r²SCAN+rVV10": "by the tetragonal structure", "PBEsol": "by the tetragonal structure", "HSE06": "by the tetragonal structure", "note": "r²SCAN+rVV10 counts the second band with the layers changing roles. The other methods have only the first bands."}, "lowest_free_path_found": {"search": "PET-MAD relaxed 14 paths, towards 3 reversed states. The one that was kept, by its r²SCAN+rVV10 top, began as the route by the tetragonal structure, taken as a moving front. It has 2 high summits in PET-MAD, of which r²SCAN+rVV10 refined 1. No path began from the second, lower band with the layers changing roles, which might have led to a lower one.", "barrier_meV_per_formula_unit": {"r²SCAN+rVV10": 31.5, "r²SCAN": 30.8, "PBEsol": 31.8, "LDA": 28.2, "HSE06": 31.1}, "r²SCAN+rVV10": {"barrier_eV_per_cell": 1.01, "barrier_over_the_lowest_uniform_one": 0.83, "rows_of_oxygen_at_the_top": {"under a fifth of the way": 0, "on their way": 7, "over four fifths of the way": 1}}, "top": {"r²SCAN+rVV10": {"a_b_c_A": [5.242, 5.081, 5.089], "volume_per_cation_site_A3": 33.88, "by_element": {"Al": {"coordination": 4.8, "bond_A": 1.859, "bader_charge_e": 2.6}, "Zr": {"coordination": 6.4, "bond_A": 2.136, "bader_charge_e": 2.69}, "O": {"coordination": 3.2, "bond_A": 2.124, "bader_charge_e": -1.35}, "F": {"coordination": 1.4, "bond_A": 1.988, "bader_charge_e": -0.88}}, "mean_anion_shifts_from_fluorite_A": {"tetragonal_along_a": 0.319, "polar_along_c": -0.132, "antipolar_along_c": -0.095}}, "gap_eV": {"r²SCAN+rVV10": 4.59, "HSE06": 5.73}}}, "changes": {"from": "ZrO2, stress-free", "the barrier to uniform reversal by the tetragonal structure, in meV per formula unit": {"r²SCAN+rVV10": -4.4, "r²SCAN": -4.4, "PBEsol": -4.0, "LDA": -3.1, "HSE06": -5.0, "methods_agree_on_the_sign": "yes"}, "the barrier to uniform reversal with the layers changing roles, in meV per formula unit": {"r²SCAN+rVV10": -13.7, "r²SCAN": -12.0, "PBEsol": -14.2, "HSE06": -8.8, "methods_agree_on_the_sign": "yes among these, but there is no value in LDA", "note": "The other case's record lists a doubt on this."}, "the barrier to uniform reversal across the cation planes, in meV per formula unit": {"r²SCAN+rVV10": -4.3, "r²SCAN": -3.6, "PBEsol": -5.9, "LDA": -7.0, "HSE06": -4.7, "methods_agree_on_the_sign": "yes"}, "the barrier on the lowest free path found, in meV per formula unit": {"r²SCAN+rVV10": -10.7, "r²SCAN": -10.0, "PBEsol": -9.8, "LDA": -10.1, "HSE06": -9.8, "methods_agree_on_the_sign": "yes", "note": "The two paths differ in kind, as only one has its rows in step at its top."}, "the polarisation that reverses by the tetragonal structure, in μC/cm²": {"r²SCAN+rVV10": -4.5, "r²SCAN": -4.8, "PBEsol": -4.2, "LDA": -3.7, "methods_agree_on_the_sign": "yes"}, "the polarisation that reverses across the cation planes, in μC/cm²": {"r²SCAN+rVV10": 2.4, "r²SCAN": 2.6, "PBEsol": 2.3, "LDA": 2.0, "methods_agree_on_the_sign": "yes"}}, "r²SCAN+rVV10_structure_at_the_top_by_the_tetragonal_structure": {"cell_A": [[10.504, 0.0, 0.0], [0.0, 10.162, 0.0], [0.0, 0.0, 10.179]], "fractional_positions": {"Al": "0.0200 0.0186 0.0438", "Zr": "0.9887 0.0052 0.5277; 0.0016 0.2422 0.2723; 0.0072 0.2394 0.7834; 0.9938 0.4999 0.0262; 0.9911 0.5024 0.5232; 0.9995 0.7544 0.2639; 0.0129 0.7418 0.7742; 0.2586 0.0063 0.2801; 0.2591 0.0028 0.7782; 0.2434 0.2462 0.0293; 0.2352 0.2477 0.5304; 0.2519 0.5067 0.2786; 0.2576 0.5048 0.7801; 0.2412 0.7495 0.0272; 0.2370 0.7487 0.5243; 0.4915 0.0053 0.0291; 0.4902 0.0061 0.5273; 0.5062 0.2492 0.2791; 0.5054 0.2490 0.7766; 0.4892 0.5054 0.0301; 0.4886 0.5056 0.5272; 0.5064 0.7458 0.2800; 0.5103 0.7455 0.7771; 0.7587 0.9979 0.2720; 0.7522 0.0111 0.7734; 0.7405 0.2426 0.0231; 0.7408 0.2485 0.5238; 0.7584 0.5006 0.2765; 0.7597 0.5072 0.7769; 0.7386 0.7410 0.0311; 0.7432 0.7477 0.5272", "O": "0.1467 0.1187 0.1543; 0.1023 0.1183 0.4035; 0.1418 0.1174 0.6581; 0.1006 0.1070 0.9130; 0.0878 0.3605 0.1280; 0.1606 0.3616 0.3786; 0.0790 0.3576 0.6277; 0.1653 0.3526 0.8749; 0.1419 0.6234 0.1494; 0.0999 0.6201 0.3976; 0.1439 0.6189 0.6517; 0.1072 0.6105 0.8991; 0.0807 0.8686 0.1122; 0.1623 0.8592 0.3690; 0.0834 0.8597 0.6228; 0.1734 0.8467 0.8629; 0.3962 0.1385 0.1492; 0.3526 0.1390 0.4006; 0.3927 0.1370 0.6496; 0.3536 0.1353 0.8998; 0.3332 0.3962 0.1272; 0.4123 0.3961 0.3755; 0.3307 0.3944 0.6270; 0.4137 0.3931 0.8781; 0.3926 0.6395 0.1487; 0.3518 0.6375 0.3984; 0.3945 0.6380 0.6492; 0.3567 0.6361 0.8996; 0.3333 0.8972 0.1249; 0.4138 0.8939 0.3765; 0.3328 0.8951 0.6234; 0.4211 0.8938 0.8758; 0.6478 0.1125 0.1458; 0.6022 0.1172 0.3975; 0.6426 0.1192 0.6468; 0.6017 0.1168 0.8966; 0.5843 0.3574 0.1248; 0.6613 0.3602 0.3760; 0.5807 0.3601 0.6248; 0.6659 0.3607 0.8748; 0.6408 0.6116 0.1514; 0.6030 0.6173 0.4014; 0.6457 0.6200 0.6506; 0.6066 0.6159 0.9005; 0.5845 0.8583 0.1274; 0.6626 0.8605 0.3798; 0.5865 0.8642 0.6300; 0.6771 0.8607 0.8790; 0.9056 0.1121 0.1405; 0.8517 0.1356 0.3924; 0.8925 0.1383 0.6447; 0.8494 0.1445 0.8875; 0.8400 0.3745 0.1329; 0.9120 0.3888 0.3768; 0.8278 0.3978 0.6216; 0.9163 0.3979 0.8727; 0.8926 0.6195 0.1482; 0.8507 0.6350 0.3961; 0.8974 0.6355 0.6464; 0.8599 0.6476 0.8953; 0.8370 0.8631 0.1460; 0.9127 0.8909 0.3822; 0.8383 0.8900 0.6362", "F": "0.9337 0.9092 0.8885"}}, "notes_on_the_results": {"doubts": ["In LDA the band with the layers changing roles settled on another way than in r²SCAN+rVV10, so its top (41.0 meV per formula unit) isn't counted as this route's barrier.", "In r²SCAN+rVV10 the band with the layers changing roles turns sharply at its highest image, which thus wasn't climbing when the band ended. So that barrier is only that image's height, and may be no saddle's."]}, "run_times": ["tighter r²SCAN+rVV10 relaxations of the phases in our DFT code, 4 runs (96 atoms): 50 to 221 s each on 8 vCPUs (AMD EPYC, Intel Xeon).", "one route's r²SCAN+rVV10 relaxations and elastic bands in our DFT code, with starts and steps from PET-MAD, 4 runs (96 atoms): 950 to 2,249 s each on 8 vCPUs (AMD EPYC, Intel Xeon).", "a search for paths with PET-MAD, and its r²SCAN+rVV10 saddles in our DFT code, 2 runs (96 atoms): 826 to 1,175 s each on 16 vCPUs (Intel Xeon).", "r²SCAN+rVV10 single points in our DFT code, with a search for lower electronic states and Bader charges (96 atoms): 1,138 s on 8 vCPUs (AMD EPYC).", "the phases, bands and saddle relaxed again in r²SCAN, in our DFT code, with steps from PET-MAD (96 atoms): 2,169 s on 8 vCPUs (AMD EPYC).", "tighter r²SCAN relaxations of the phases in our DFT code (96 atoms): 307 s on 8 vCPUs (Intel Xeon).", "r²SCAN single points in our DFT code, with a search for lower electronic states (96 atoms): 502 s on 8 vCPUs (AMD EPYC).", "the phases, bands and saddle relaxed again in PBEsol, in our DFT code, with steps from PET-MAD (96 atoms): 747 s on 8 vCPUs (AMD EPYC).", "tighter PBEsol relaxations of the phases in our DFT code (96 atoms): 386 s on 8 vCPUs (Intel Xeon).", "PBEsol single points in our DFT code, with a search for lower electronic states (96 atoms): 280 s on 8 vCPUs (Intel Xeon).", "the phases, bands and saddle relaxed again in LDA, in our DFT code, with steps from PET-MAD (96 atoms): 2,477 s on 8 vCPUs (Intel Xeon).", "tighter LDA relaxations of the phases in our DFT code (96 atoms): 179 s on 8 vCPUs (Intel Xeon).", "LDA single points in our DFT code, with a search for lower electronic states (96 atoms): 247 s on 8 vCPUs (Intel Xeon).", "HSE06 single points in our DFT code, with a search for lower electronic states (96 atoms): 1,973 s on 16 vCPUs (Intel Xeon).", "r²SCAN+rVV10 single points in our DFT code, with a search for lower electronic states and Berry phases (96 atoms): 1,912 s on 8 vCPUs (AMD EPYC).", "r²SCAN single points in our DFT code, with a search for lower electronic states and Berry phases (96 atoms): 5,030 s on 8 vCPUs (Intel Xeon).", "PBEsol single points in our DFT code, with a search for lower electronic states and Berry phases (96 atoms): 388 s on 8 vCPUs (AMD EPYC).", "LDA single points in our DFT code, with a search for lower electronic states and Berry phases (96 atoms): 370 s on 8 vCPUs (AMD EPYC).", "r²SCAN+rVV10 single points in our DFT code, with a search for lower electronic states (96 atoms): 418 s on 8 vCPUs (Intel Xeon).", "HSE06 single points in our DFT code, with a search for lower electronic states (96 atoms): 70 s on one H100."]}